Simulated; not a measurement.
{"material": "amorphous SiO₂/largely crystalline HfO₂ with an oxide layer of 50% W and 50% Yb, at 10.9×10¹⁴ cations/cm²", "family": "thinner and thicker dipole layers between amorphous silica and largely crystalline hafnia", "design": {"dopant": "Yb", "codopant": "W", "share": 50, "cations": 12}, "added_cations_1e14_per_cm2": {"W": 5.44, "Yb": 5.44}, "method": "Learned potentials made this structure. NEP89 quenched the two films, and PET-MAD relaxed them, and then, with every mass set to 25 u, melted the middle of the stack at 5000 K, held it at 3200 K for 4.5 ps, cooled it to 1400 K in 9 ps and then to 100 K, and relaxed it. r²SCAN in VASP at 420 eV (PAW, Γ point, dipole correction) then relaxed it for up to 12 steps, towards 0.12 eV/Å. Atoms tagged 0 stayed where the potentials put them, and those tagged 2 moved as one body. A threshold shift is the vacuum step of a blank, which is the same stack with a layer of HfO₂, less this stack's. The learned potential is poor for open 4f shells, so it melted Lu in place of Yb, and only the DFT relaxation tells the two apart. There Yb is trivalent, with its 4f electrons held in the core, so their levels are left out of the gap. Our DFT code has no PAW file of Eu, Gd or Yb with 4f in the core, so VASP calculated these cells. The undoped ones are our DFT code's. The blank's layer has as many cations as this one. What HSE06 adds to the blank is taken from a blank with eight. No cell was tested for whether bonds still join the silica to the hafnia.", "check_against_measurements": "At this dose the method failed its check. With La, Al and Y, mean shifts from the blank were 0.37 V off, where predicting no shift gives 0.29, though the three came out in the measured order. From the stack with no layer, which wasn't the check's zero, they were 0.20 V off. The measured values were interpolated or scaled from other doses, and the other elements and quantities are unchecked at this one. No measured shift was compared for W. No measured shift was compared for Yb.", "limits": "There is no silicon channel, gate metal or fixed charge, and the layer was put at the interface by hand. The potentials have no explicit long-range electrostatics. PET-MAD's energies favour large dipoles more than r²SCAN's do, so it probably exaggerates differences between layers. The slab's free faces can set its gap. The melt's height is fixed by an assumed volume for each oxide, which the added thickness mostly repeats.", "note": "This is one small glass. Its step scatters from glass to glass by 0.6 to 1.2 V, depending on the layer, so only the mean of many is a prediction. A state's shares are of its weight inside VASP's PAW spheres, and another division would give other shares.", "zero_of_the_shifts": "The blank only adds HfO₂ to HfO₂, which should shift nothing, yet its vacuum step lies 0.41 ± 0.05 V from that of the stack with no layer, for an unknown cause. So the zero of these shifts is unsure by about that much, and those from the blank were mostly more negative than the measured ones. This layer's mean shift is negative from the blank and positive from the stack with no layer, so the calculation doesn't show which way it moves a threshold.", "threshold_shift_of_all_cells_V": {"mean": -0.281, "standard_error": 0.092, "cells": 128, "mean_from_the_stack_with_no_layer": 0.129}, "r2SCAN": {"vacuum_step_hafnia_less_silica_eV": -1.329, "slab_gap_eV": 2.46, "highest_filled_state_shares": {"O": 0.88, "Si": 0.0, "Hf": 0.04, "Yb": 0.07, "W": 0.0}, "lowest_empty_state_shares": {"O": 0.23, "Si": 0.0, "Hf": 0.03, "Yb": 0.03, "W": 0.71}, "threshold_shift_V": -0.8, "largest_force_left_eV_per_angstrom": 0.559, "dopants": {"W": {"effective_coordination_number": 4.57, "oxygen_bond_angstrom": 1.851, "share_of_its_oxygens_on_Si": 0.04, "share_of_its_oxygens_on_Hf": 0.36}, "Yb": {"effective_coordination_number": 5.08, "oxygen_bond_angstrom": 2.172, "share_of_its_oxygens_on_Si": 0.17, "share_of_its_oxygens_on_Hf": 0.48}}, "Si_O_Si_bridges": 45, "oxygens_on_one_Si": 7, "O_O_bonds": 0}, "structure_from_the_learned_potentials": {"cell_angstrom": [10.5, 10.5, 32.0], "elements": "O Si O O O O O O O O O O O Si Si Si O O Si Si O O O O Si Si O Si Si O Si O Si O O O O Si O Si Si O O O Si O O O O O Si O O O O O O O Si O Si O Si O O Si Si Si Si O O O O Hf O O O Hf O O O Hf O O Hf O O Hf Hf O O Hf O O O O Hf O O O O Hf Hf O Hf O Hf Hf O Hf O O O Hf O O Hf O O Hf O O O Hf Hf O Hf O O O O Hf Hf O O Hf O O O O O Hf O O O O O O O O Yb W O O O O W O O O Yb W O Yb O W Yb Yb O Yb O O O O O W O O O O O W O", "tags": "100110001110111100110010000011100110110001111101011010011110000111001100121121222111221122211111122121222221211212221121221121112212211221112221111111111111111111111111111111111111111", "positions_angstrom": [[7.484, 8.346, 12.086], [8.002, 7.991, 6.242], [7.133, 3.147, 7.613], [7.945, 6.529, 9.678], [0.335, 6.439, 14.711], [8.863, 3.274, 5.705], [6.727, 7.056, 5.855], [1.797, 2.548, 8.692], [9.966, 7.518, 12.511], [0.36, 2.983, 15.997], [3.007, 6.162, 11.113], [3.029, 1.208, 6.778], [9.474, 10.213, 12.358], [5.985, 9.011, 12.076], [1.007, 3.52, 11.968], [3.274, 7.631, 11.778], [7.755, 9.486, 5.58], [6.931, 1.698, 5.356], [3.847, 2.554, 10.948], [8.339, 9.609, 17.941], [6.109, 5.636, 7.988], [7.339, 0.576, 7.716], [0.389, 3.651, 10.457], [2.779, 5.827, 8.594], [5.842, 5.8, 6.401], [6.678, 1.872, 8.483], [9.803, 2.257, 8.161], [6.895, 0.259, 6.158], [4.107, 9.928, 9.988], [3.7, 10.144, 14.141], [0.689, 6.592, 13.118], [10.271, 7.116, 8.373], [10.006, 3.238, 6.842], [10.385, 1.147, 10.383], [5.258, 2.529, 11.887], [5.298, 10.439, 6.16], [5.21, 6.179, 10.114], [6.967, 2.946, 11.34], [10.113, 4.796, 7.288], [2.876, 5.554, 6.994], [8.895, 7.682, 9.031], [6.898, 1.885, 10.038], [6.969, 4.283, 10.366], [3.668, 0.987, 10.458], [9.056, 8.708, 11.818], [0.192, 2.285, 12.696], [8.03, 8.326, 7.827], [3.971, 3.84, 9.957], [1.516, 6.285, 6.409], [6.36, 4.299, 16.77], [9.661, 1.272, 11.864], [4.183, 9.732, 8.326], [6.1, 10.27, 13.052], [0.881, 2.665, 6.193], [4.234, 6.1, 6.27], [9.297, 8.695, 10.215], [2.069, 7.451, 12.875], [3.066, 8.856, 10.683], [3.753, 5.472, 9.873], [3.01, 3.944, 6.8], [10.464, 6.344, 6.949], [6.355, 4.455, 5.586], [4.367, 0.51, 7.363], [0.835, 5.004, 12.639], [8.254, 2.066, 11.948], [6.624, 5.62, 9.532], [2.219, 2.569, 7.112], [7.271, 3.165, 6.0], [0.333, 2.379, 9.422], [5.576, 9.562, 10.576], [9.401, 7.14, 5.943], [5.075, 1.674, 8.266], [7.342, 3.23, 19.042], [9.152, 10.109, 26.216], [0.282, 10.043, 22.592], [8.913, 7.303, 20.964], [5.652, 8.645, 24.823], [8.885, 6.036, 22.54], [2.152, 0.868, 24.636], [2.153, 3.393, 24.824], [7.402, 0.902, 26.592], [7.356, 8.683, 20.453], [8.571, 4.595, 15.266], [8.8, 9.896, 21.294], [7.401, 7.526, 25.112], [3.9, 6.153, 26.584], [3.711, 4.735, 22.739], [2.317, 3.366, 22.216], [2.152, 10.11, 26.217], [3.903, 8.961, 26.644], [9.15, 0.862, 24.633], [5.443, 0.854, 22.547], [8.404, 9.11, 16.418], [1.983, 0.909, 15.559], [8.854, 4.844, 20.777], [7.359, 1.864, 22.794], [7.436, 3.453, 21.164], [3.902, 0.903, 26.587], [2.152, 8.643, 24.825], [0.604, 2.086, 22.991], [5.653, 6.119, 24.631], [0.064, 8.639, 21.027], [3.902, 2.278, 25.117], [9.152, 3.388, 24.828], [5.652, 4.862, 26.213], [7.399, 3.712, 26.642], [3.9, 7.529, 25.114], [9.431, 6.241, 19.154], [7.401, 8.96, 26.639], [2.179, 6.495, 22.465], [3.776, 2.035, 23.086], [0.403, 3.71, 26.642], [0.208, 7.273, 22.863], [5.653, 10.111, 26.216], [9.154, 8.64, 24.824], [0.399, 6.151, 26.592], [9.336, 0.979, 22.434], [4.061, 7.344, 23.044], [9.155, 6.112, 24.632], [2.15, 0.228, 22.642], [2.146, 6.117, 24.634], [3.903, 3.712, 26.642], [1.128, 9.176, 14.551], [10.454, 5.021, 16.286], [0.402, 7.523, 25.118], [1.046, 4.85, 22.152], [5.442, 5.873, 22.338], [1.074, 9.851, 19.54], [0.403, 8.959, 26.644], [7.401, 6.154, 26.584], [6.376, 2.44, 14.899], [2.152, 4.861, 26.216], [7.401, 2.275, 25.118], [3.546, 10.005, 16.913], [7.183, 4.701, 22.724], [0.402, 2.274, 25.116], [5.652, 3.395, 24.822], [6.041, 9.913, 21.343], [4.708, 2.895, 18.427], [2.353, 1.497, 21.078], [5.655, 0.869, 24.635], [9.152, 4.86, 26.216], [0.4, 0.9, 26.588], [9.013, 0.573, 18.044], [5.824, 4.619, 20.482], [7.393, 7.242, 23.043], [7.337, 6.013, 18.628], [9.94, 6.691, 17.202], [1.334, 8.99, 17.033], [5.925, 7.286, 20.884], [5.035, 1.279, 13.757], [2.459, 9.51, 18.429], [3.186, 8.0, 18.919], [9.983, 4.408, 18.221], [9.119, 2.178, 20.847], [7.118, 3.959, 12.844], [3.746, 2.083, 19.656], [6.893, 9.487, 18.7], [5.142, 2.014, 20.835], [2.579, 2.96, 11.926], [10.157, 8.286, 15.841], [2.726, 9.263, 15.338], [2.201, 2.027, 18.084], [4.202, 8.525, 21.13], [9.146, 8.509, 18.973], [6.927, 4.13, 14.632], [9.302, 2.424, 18.778], [3.911, 5.46, 16.035], [3.434, 3.256, 15.465], [2.493, 5.684, 19.163], [5.584, 5.321, 14.615], [1.954, 5.005, 16.904], [3.332, 7.566, 15.511], [3.414, 6.393, 20.867], [2.85, 3.694, 20.158], [2.05, 2.456, 16.326], [2.078, 8.638, 21.674], [3.686, 0.192, 19.35], [4.752, 7.94, 12.435], [0.737, 6.788, 19.899], [3.98, 9.993, 22.747], [6.154, 4.69, 18.508], [4.493, 5.546, 18.129]]}, "structure_after_r2SCAN": {"cell_angstrom": [10.5, 10.5, 32.0], "elements": "O Si O O O O O O O O O O O Si Si Si O O Si Si O O O O Si Si O Si Si O Si O Si O O O O Si O Si Si O O O Si O O O O O Si O O O O O O O Si O Si O Si O O Si Si Si Si O O O O Hf O O O Hf O O O Hf O O Hf O O Hf Hf O O Hf O O O O Hf O O O O Hf Hf O Hf O Hf Hf O Hf O O O Hf O O Hf O O Hf O O O Hf Hf O Hf O O O O Hf Hf O O Hf O O O O O Hf O O O O O O O O Yb W O O O O W O O O Yb W O Yb O W Yb Yb O Yb O O O O O W O O O O O W O", "tags": "100110001110111100110010000011100110110001111101011010011110000111001100121121222111221122211111122121222221211212221121221121112212211221112221111111111111111111111111111111111111111", "positions_angstrom": [[7.397, 8.408, 12.012], [8.002, 7.991, 6.242], [7.133, 3.147, 7.613], [7.945, 6.539, 9.688], [0.074, 6.674, 14.637], [8.863, 3.274, 5.705], [6.727, 7.056, 5.855], [1.797, 2.548, 8.692], [9.864, 7.59, 12.385], [-0.108, 3.426, 15.805], [2.969, 6.2, 11.121], [3.029, 1.208, 6.778], [9.347, 10.289, 12.333], [5.895, 9.062, 12.106], [0.938, 3.61, 11.963], [3.185, 7.681, 11.774], [7.755, 9.486, 5.58], [6.931, 1.698, 5.356], [3.76, 2.582, 10.938], [7.9, 10.071, 17.772], [6.109, 5.636, 7.988], [7.339, 0.576, 7.716], [0.367, 3.715, 10.426], [2.779, 5.827, 8.594], [5.842, 5.8, 6.401], [6.678, 1.872, 8.483], [9.803, 2.257, 8.161], [6.895, 0.259, 6.158], [4.024, 9.973, 9.984], [3.43, 10.449, 14.002], [0.556, 6.7, 13.074], [10.271, 7.116, 8.373], [10.006, 3.238, 6.842], [10.331, 1.221, 10.413], [5.185, 2.498, 11.848], [5.298, 10.439, 6.16], [5.185, 6.235, 10.106], [6.878, 2.993, 11.349], [10.113, 4.796, 7.288], [2.876, 5.554, 6.994], [8.895, 7.682, 9.031], [6.905, 1.926, 10.036], [6.916, 4.319, 10.368], [3.551, 1.031, 10.407], [8.962, 8.797, 11.744], [0.101, 2.391, 12.691], [8.03, 8.326, 7.827], [3.946, 3.88, 9.973], [1.516, 6.285, 6.409], [5.648, 4.899, 16.575], [9.579, 1.358, 11.88], [4.183, 9.732, 8.326], [6.042, 10.233, 13.189], [0.881, 2.665, 6.193], [4.234, 6.1, 6.27], [9.25, 8.774, 10.154], [1.962, 7.519, 12.854], [2.987, 8.887, 10.658], [3.735, 5.507, 9.891], [3.01, 3.944, 6.8], [10.464, 6.344, 6.949], [6.355, 4.455, 5.586], [4.367, 0.51, 7.363], [0.742, 5.097, 12.638], [8.164, 2.138, 11.996], [6.6, 5.658, 9.537], [2.219, 2.569, 7.112], [7.271, 3.165, 6.0], [0.323, 2.412, 9.424], [5.478, 9.69, 10.645], [9.401, 7.14, 5.943], [5.075, 1.674, 8.266], [6.721, 3.76, 18.865], [8.482, 10.595, 26.012], [-0.348, 10.572, 22.389], [8.271, 7.804, 20.778], [4.982, 9.132, 24.619], [8.218, 6.554, 22.35], [1.482, 1.355, 24.432], [1.483, 3.88, 24.62], [6.733, 1.389, 26.388], [6.736, 9.193, 20.274], [8.056, 5.06, 15.262], [8.166, 10.387, 21.129], [6.731, 8.013, 24.908], [3.23, 6.64, 26.38], [3.07, 5.234, 22.545], [1.665, 3.896, 22.056], [1.483, 10.597, 26.013], [3.233, 9.447, 26.44], [8.48, 1.349, 24.429], [4.796, 1.356, 22.35], [8.06, 9.583, 16.246], [1.579, 1.347, 15.272], [8.228, 5.341, 20.627], [6.705, 2.373, 22.619], [6.799, 3.963, 21.008], [3.232, 1.389, 26.383], [1.482, 9.13, 24.621], [-0.058, 2.59, 22.8], [4.983, 6.606, 24.427], [-0.566, 9.147, 20.86], [3.232, 2.764, 24.913], [8.482, 3.875, 24.624], [4.982, 5.349, 26.009], [6.729, 4.199, 26.438], [3.231, 8.016, 24.91], [8.885, 6.749, 19.003], [6.731, 9.447, 26.435], [1.517, 7.02, 22.255], [3.098, 2.521, 22.895], [-0.266, 4.196, 26.438], [-0.461, 7.79, 22.686], [4.983, 10.598, 26.012], [8.484, 9.126, 24.62], [-0.27, 6.637, 26.388], [8.687, 1.465, 22.26], [3.4, 7.858, 22.857], [8.486, 6.599, 24.428], [1.51, 0.755, 22.451], [1.476, 6.604, 24.43], [3.233, 4.199, 26.438], [0.809, 9.452, 14.321], [10.032, 5.433, 16.228], [-0.268, 8.01, 24.914], [0.401, 5.365, 22.011], [4.762, 6.403, 22.15], [0.464, 10.376, 19.393], [-0.267, 9.446, 26.44], [6.732, 6.64, 26.38], [5.976, 2.754, 14.991], [1.482, 5.348, 26.012], [6.731, 2.762, 24.914], [3.088, 10.485, 16.79], [6.524, 5.219, 22.542], [-0.267, 2.761, 24.912], [4.982, 3.881, 24.618], [5.438, 10.438, 21.154], [4.082, 3.477, 18.277], [1.708, 2.046, 20.883], [4.985, 1.355, 24.431], [8.482, 5.347, 26.012], [-0.27, 1.387, 26.384], [8.507, 1.064, 17.931], [5.213, 5.166, 20.311], [6.738, 7.76, 22.853], [6.804, 6.541, 18.462], [9.531, 7.166, 17.064], [0.814, 9.581, 16.805], [5.29, 7.825, 20.711], [5.003, 1.321, 13.746], [1.863, 10.106, 18.276], [2.495, 8.538, 18.77], [9.46, 4.887, 18.127], [8.45, 2.676, 20.69], [6.923, 4.027, 12.829], [3.112, 2.616, 19.491], [6.416, 9.941, 18.47], [4.524, 2.562, 20.681], [2.503, 3.025, 11.914], [9.742, 8.684, 15.611], [2.356, 9.664, 15.213], [1.694, 2.331, 17.896], [3.553, 9.065, 20.923], [8.668, 8.983, 18.831], [6.476, 4.443, 14.556], [8.658, 2.93, 18.646], [3.556, 5.831, 15.888], [2.951, 3.754, 15.359], [1.922, 6.237, 18.974], [5.076, 5.552, 14.231], [1.5, 5.417, 16.838], [2.969, 7.982, 15.483], [2.826, 6.903, 20.707], [2.195, 4.227, 19.98], [1.582, 2.86, 16.129], [1.43, 9.134, 21.507], [3.133, 0.665, 19.284], [4.654, 8.002, 12.436], [0.147, 7.254, 19.835], [3.331, 10.519, 22.524], [5.558, 5.25, 18.385], [3.941, 6.158, 18.022]]}, "run_times": ["melt and quench of 2 cells with the learned potential PET-MAD, 64 runs (183 atoms): 2,363 to 5,221 s each on 4 vCPUs (AMD EPYC, Intel Xeon).", "r²SCAN relaxation in VASP, 128 runs (183 atoms): 1,918 to 6,652 s each on 16 vCPUs (AMD EPYC, Intel Xeon).", "HSE06 single point in VASP, 4 runs (183 atoms): 1,917 to 3,871 s each on 16 vCPUs (AMD EPYC)."]}